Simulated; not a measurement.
{"formula": "K4OsO5", "space_group": "C2", "property": "magnetic ground state among collinear orders", "method": {"name": "r²SCAN", "program": "dft", "known_error": "On insulators without a U in our tests, it told rightly whether a magnet has a net moment or is an antiferromagnet in 124 of 135, missed measured ordered moments by 0.4 μB on average, and gave an order to 9 of 22 that really have none. Its competing phases and elements may have used any of our builds. Put on one zero, their energies agreed within 0.13 meV per atom in nine of ten, but about one magnetic run in fifty ended in another state."}, "notes": ["The moments are spins alone, and a site's is that within a sphere whose radius is about 0.4 of its atom's shortest bond. That holds only a third to three quarters of a 4d or 5d ion's spin.", "A label such as O1 counts that element's sites, in the structure's order.", "The values with spin–orbit coupling rest on a further run, with no atom moved and the spins started along c. All the others leave it out.", "With spin–orbit coupling a gap in r²SCAN is usually too narrow, so it needn't be nearer the real one than the gap without.", "The magnetic orders were compared without spin–orbit coupling, which is strong on Os, and can change which is lowest."], "caution": "Some of these results are doubtful; see the notes after them.", "structure": {"cell": {"a": 11.155, "b": 5.653, "c": 7.565, "beta": 130.4}, "sites": [["K", "4c", 0.1206, 0, 0.8314], ["K", "4c", 0.1943, 0.5343, 0.6033], ["Os", "2a", 0, 0.4833, 0], ["O", "2a", 0, 0.1642, 0], ["O", "4c", 0.0739, 0.493, 0.8235], ["O", "4c", 0.1838, 0.6216, 0.2456]], "relaxed_in": "r²SCAN", "starting_structure": "a calculated one from the Alexandria database"}, "values": {"magnetic_order": "antiferromagnetic", "kind_of_order_is_decided_in_this_method": true, "net_moment_μB_per_formula_unit": 0.0, "site_moments_μB": {"Os": [0.74, -0.74], "O1": [0.07, -0.07], "O3": [0.06, -0.06], "O2": [0.18, -0.18]}, "with_spin_orbit": {"sizes_of_spin_moments_μB": {"Os": 0.72, "O": {"from": 0.05, "to": 0.18}}}, "without_it_on_the_same_k_points": {"sizes_of_spin_moments_μB": {"Os": 0.73, "O": {"from": 0.06, "to": 0.18}}}, "list_of_orders": [{"order": "the ground state's order (spins opposed in none of the Os–Os pairs at 5.65 Å, all at 6.25 Å and none at 6.45 Å)", "energy_meV_per_magnetic_atom": -4.2}, {"order": "spins opposed in none of the Os–Os pairs at 5.65 Å, all at 6.25 Å and all at 6.45 Å", "energy_meV_per_magnetic_atom": -3.7}, {"order": "spins opposed in all of the Os–Os pairs at 5.65 Å, half at 6.25 Å and half at 6.45 Å", "energy_meV_per_magnetic_atom": -2.6}, {"order": "parallel spins", "energy_meV_per_magnetic_atom": 0}]}, "ground_state": {"method": "r²SCAN", "program": "dft", "energy_above_hull_meV_per_atom": 24}, "notes_on_the_results": {"notes": ["By their coarse meshes of k-points, the list's energies can be several meV off.", "The crystal's relaxation began in space group I4 with 10 atoms in the primitive cell, and didn't keep that symmetry.", "The crystal lies 24 meV per atom above another structure of this formula, one built by analogy with a form of K₄MoO₅, in space group P-1.", "Spins are parallel out to 5.65 Å, and opposed in all of the Os–Os pairs at 6.25 Å and in none at 6.45 Å.", "This is the lowest state found from 16 collinear starts. The list's distances and energies, per Os, are from rougher runs with fewer k-points, on one structure close to the final one. With the two compared states relaxed and with the full k-points, this state lies 4.2 meV per Os below parallel spins. The list leaves out further states, from +0.4 up.", "The starting structure's symmetry leaves electrons in a partly filled degenerate level, which this order's lower symmetry splits. Parallel spins weren't found with the same distortion, so the small difference between the two may hold more than a coupling of the spins.", "Without a U, the gap in r²SCAN of a compound with moments on an open d shell can be several times too narrow."]}}